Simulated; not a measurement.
{"formula": "ThRu4B4", "space_group": "I4_1/acd", "property": "Mössbauer parameters", "of": {"nucleus": "99Ru"}, "method": {"name": "r²SCAN", "program": "dft", "known_error": "In our tests its isomer shifts missed 11 measured ones by 0.06 mm/s on average, of a range of 1.9."}, "notes": ["The parameters are for atoms at rest. Velocities are for the γ ray of 89.4 keV. The coupling is eQVzz, for the excited level's tabulated quadrupole moment Q of +231 mb (Stone, IAEA, INDC(NDS)-0833, 2021).", "The isomer shift is against Ru metal, from the density at the nucleus by a straight line that is fitted to the measured shifts of 11 sites. Four of those are complex ions, which we calculated in salts of our own choice. We haven't compared this nucleus's calculated couplings with measured ones.", "Spin–orbit coupling is left out, which can move the gradients at and beside Th. In our tests it moved some heavy elements' by next to nothing, and Bi's in Bi₂Se₃ by over half."], "values": {"sites": {"Ru": {"isomer_shift_mm_per_s": -0.24, "quadrupole_coupling_mm_per_s": 0.39, "Vzz_1e21_V_per_m2": 5.08, "asymmetry": 0.8, "Vzz_axis": "at 42° to its shortest bond (to B)"}}}, "structure": {"origin_choice": 2, "cell": {"a": 7.534, "c": 15.165}, "sites": [["Th", "8b", 0, 0.25, 0.125], ["Ru", "32g", 0.1142, 0.1045, 0.4362], ["B", "32g", 0.1467, 0.0837, 0.2928]], "relaxed_in": "r²SCAN", "starting_structure": "a calculated one from the Materials Project"}, "ground_state": {"method": "r²SCAN", "program": "dft", "energy_above_hull_meV_per_atom": 0, "magnetic_order": "none"}, "notes_on_the_results": {"notes": ["By Löwdin's projections, Ru's d orbitals hold 7.20 electrons, and dxy + dx²−y² − (dxz + dyz)/2 − dz² is +0.03, with z along the axis of Vzz. These counts move charge from anions to cations, so they compare only between sites with like neighbours, and to about 0.03 electron. A positive imbalance makes Vzz more positive, but uneven p orbitals, which aren't counted, often outweigh it."]}, "run_times": {"this_property": ["r²SCAN single point with electric field gradients, 2 runs (36 atoms): 14 s (147 k-points) and 17 s (245 k-points) on 16 vCPUs (AMD EPYC).", "r²SCAN single point (36 atoms, 200 k-points): 25 s on 16 vCPUs (AMD EPYC).", "Together these used 15 vCPU-minutes."]}}